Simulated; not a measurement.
{"series": "H replaced by Br (1 for each (1×1) cell), on H-ended (110) faces of the class: group IV", "what_changes": "the material, and with it the slab's cell and thickness", "about": "These values are gathered from the members' own records, and the series may have further members that aren't given here. A pair of members is compared in the methods that have both. The methods disagree on it if two put it in opposite orders, each by more than any stated margin, and it's otherwise too close to tell if one is within that margin. Signs are counted likewise. A percentage is null where the mean size is within the margin. Agreement between methods doesn't show that they're right.", "quantities": [{"quantity": "the mean energy of H(surface) + HBr(g) → Br(surface) + H₂(g), in eV", "methods_and_checks": ["r²SCAN+rVV10, on the lowest structures that a search on learned potentials and DFT's relaxations found. A mean or a change counts from the starting surface. RPBE, rev-vdW-DF2 and HSE06 are single points on the r²SCAN+rVV10 structures and lattice, and of those only rev-vdW-DF2 has dispersion. The cell keeps the untreated lattice, so a modified layer can be strained. Energies have no zero-point, thermal or spin–orbit terms, and none is a barrier. Against measurements, r²SCAN+rVV10 overbound atoms on metals by a mean 12% of their bonds (28% for halogens), where RPBE erred by 5%, and its shifts of levels were off by 38%. Both missed our marks. No binding energy was checked on a semiconductor."], "members": [{"member": "Ge(110), with one H on each top Ge atom, at 4.4 per nm²", "note": "The added atoms lie on the surface, and break none of its back bonds.", "r²SCAN+rVV10": -0.86, "RPBE": -0.51, "rev-vdW-DF2": -0.86, "HSE06": -0.59}, {"member": "Si(110), with one H on each top Si atom, at 4.8 per nm²", "note": "The added atoms lie on the surface, and break none of its back bonds.", "r²SCAN+rVV10": -0.84, "RPBE": -0.48, "rev-vdW-DF2": -0.83, "HSE06": -0.59}], "agreement": {"margin": 0.03, "all methods": {"on_each_member's_sign": {"agree": 2, "disagree": 0}, "on_each_pair's_order": {"agree": 0, "disagree": 0, "too_close_to_tell": 1}}, "RPBE against r²SCAN+rVV10": {"on_each_member's_sign": {"agree": 2, "disagree": 0}, "on_each_pair's_order": {"agree": 0, "disagree": 0, "too_close_to_tell": 1}, "mean_difference": 0.355, "mean_absolute_difference_as_percent_of_the_mean_size": 41.8, "mean_absolute_difference_in_changes_between_members_as_percent_of_their_mean_size": null}, "rev-vdW-DF2 against r²SCAN+rVV10": {"on_each_member's_sign": {"agree": 2, "disagree": 0}, "on_each_pair's_order": {"agree": 0, "disagree": 0, "too_close_to_tell": 1}, "mean_difference": 0.005, "mean_absolute_difference_as_percent_of_the_mean_size": 0.6, "mean_absolute_difference_in_changes_between_members_as_percent_of_their_mean_size": null}, "HSE06 against r²SCAN+rVV10": {"on_each_member's_sign": {"agree": 2, "disagree": 0}, "on_each_pair's_order": {"agree": 0, "disagree": 0, "too_close_to_tell": 1}, "mean_difference": 0.26, "mean_absolute_difference_as_percent_of_the_mean_size": 30.6, "mean_absolute_difference_in_changes_between_members_as_percent_of_their_mean_size": null}}}, {"quantity": "the rise of the vacuum level over the slab's inside, in eV", "methods_and_checks": ["r²SCAN+rVV10, on the lowest structures that a search on learned potentials and DFT's relaxations found. A mean or a change counts from the starting surface. RPBE, rev-vdW-DF2 and HSE06 are single points on the r²SCAN+rVV10 structures and lattice, and of those only rev-vdW-DF2 has dispersion. The cell keeps the untreated lattice, so a modified layer can be strained. Energies have no zero-point, thermal or spin–orbit terms, and none is a barrier. Against measurements, r²SCAN+rVV10 overbound atoms on metals by a mean 12% of their bonds (28% for halogens), where RPBE erred by 5%, and its shifts of levels were off by 38%. Both missed our marks. No binding energy was checked on a semiconductor."], "members": [{"member": "Ge(110), with one H on each top Ge atom, at 4.4 per nm²", "r²SCAN+rVV10": 1.04, "RPBE": 0.96, "rev-vdW-DF2": 0.97, "HSE06": 1.08}, {"member": "Si(110), with one H on each top Si atom, at 4.8 per nm²", "r²SCAN+rVV10": 0.72, "RPBE": 0.65, "rev-vdW-DF2": 0.68, "HSE06": 0.77}], "agreement": {"margin": 0.03, "all methods": {"on_each_member's_sign": {"agree": 2, "disagree": 0}, "on_each_pair's_order": {"agree": 1, "disagree": 0}}, "RPBE against r²SCAN+rVV10": {"on_each_member's_sign": {"agree": 2, "disagree": 0}, "on_each_pair's_order": {"agree": 1, "disagree": 0}, "mean_difference": -0.075, "mean_absolute_difference_as_percent_of_the_mean_size": 8.5, "mean_absolute_difference_in_changes_between_members_as_percent_of_their_mean_size": 3.1}, "rev-vdW-DF2 against r²SCAN+rVV10": {"on_each_member's_sign": {"agree": 2, "disagree": 0}, "on_each_pair's_order": {"agree": 1, "disagree": 0}, "mean_difference": -0.055, "mean_absolute_difference_as_percent_of_the_mean_size": 6.2, "mean_absolute_difference_in_changes_between_members_as_percent_of_their_mean_size": 9.4}, "HSE06 against r²SCAN+rVV10": {"on_each_member's_sign": {"agree": 2, "disagree": 0}, "on_each_pair's_order": {"agree": 1, "disagree": 0}, "mean_difference": 0.045, "mean_absolute_difference_as_percent_of_the_mean_size": 5.1, "mean_absolute_difference_in_changes_between_members_as_percent_of_their_mean_size": 3.1}}}]}